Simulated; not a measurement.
{"formula": "CuMg30CrO32", "space_group": "P4/mmm", "property": "Bader charges", "method": {"name": "r²SCAN+U (U = 1 eV on Cr), with Bader's analysis of the density", "program": "our DFT code", "known_error": "In our tests on over 100 crystals, our DFT code's and VASP's mean charges of an element differed by 0.01 e in the median, and by about 0.3 e at most, in perchlorates, where our DFT code's match a calculation with all the electrons."}, "notes": ["Sites are numbered by element in the order of the structure's list, and are given only where an element's atoms differ by 0.05 e or more.", "A Bader charge is not an oxidation state: in a salt it's usually smaller, and in an alloy it also counts how the atoms share the space.", "Our own script averages the atoms' charges, and gives any maximum of the density on a bond between two like atoms of a non-metal or metalloid to those atoms.", "The remaining notes are on the crystal's structure and ground state.", "r²SCAN binds monovalent Cu in oxides too weakly against divalent Cu and the metal, by about 0.1 eV for each Cu atom in our test against measurement. So it makes Cu₂O unstable against CuO and Cu, though the real one is stable.", "In our tests on oxides, the gap in r²SCAN with a U missed measured ones by 0.5 eV on average, and was about as often too wide as too narrow.", "r²SCAN+U can choose the wrong magnetic order, or give one to a crystal that really has none."], "caution": "The crystal's structure or ground state is in some doubt; see the notes after the results.", "structure": {"cell": {"a": 8.409, "c": 8.438}, "sites": [["Cu", "1a", 0, 0, 0], ["Mg", "1c", 0.5, 0.5, 0], ["Mg", "1d", 0.5, 0.5, 0.5], ["Mg", "2e", 0, 0.5, 0.5], ["Mg", "2f", 0, 0.5, 0], ["Mg", "4j", 0.2482, 0.2482, 0], ["Mg", "4k", 0.2507, 0.2507, 0.5], ["Mg", "8s", 0.2489, 0, 0.2455], ["Mg", "8t", 0.2497, 0.5, 0.2489], ["Cr", "1b", 0, 0, 0.5], ["O", "2g", 0, 0, 0.2664], ["O", "2h", 0.5, 0.5, 0.2514], ["O", "4i", 0, 0.5, 0.2537], ["O", "4l", 0.2609, 0, 0], ["O", "4m", 0.2437, 0, 0.5], ["O", "4n", 0.2513, 0.5, 0], ["O", "4o", 0.2489, 0.5, 0.5], ["O", "8r", 0.2494, 0.2494, 0.2506]], "relaxed_in": "r²SCAN+U (U = 1 eV on Cr)", "starting_structure": "a calculated one from the Alexandria database"}, "values": {"mean_charges_e": {"Cu": 0.68, "Mg": 1.74, "Cr": 1.78, "O": -1.71}, "charges_of_unlike_sites_e": {"O1": -1.57, "O2": -1.74, "O3": -1.74, "O4": -1.69, "O5": -1.64, "O6": -1.74, "O7": -1.74, "O8": -1.74}, "mean_basin_volumes_Å3": {"Cu": 10.4, "Mg": 4.5, "Cr": 7.7, "O": 13.9}}, "ground_state": {"method": "r²SCAN+U", "program": "our DFT code", "energy_above_hull_meV_per_atom": 23, "magnetic_order": "ferromagnetic", "kind_of_order_is_decided_in_this_method": false}, "notes_on_the_results": {"notes": ["The remaining notes are on the crystal's structure and ground state.", "The magnetic order is undecided, since the lowest states are too close to rank with confidence. The spins lie 8.4 Å or more apart and hardly couple, so they would be paramagnetic at all but the lowest temperatures."]}, "run_times": {"this_property": ["Our DFT code, r²SCAN+U single point with Bader charges (64 atoms, 150 k-points, spin-polarised): 99 s on 16 vCPUs (Intel Xeon)."]}}